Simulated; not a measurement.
{"formula": "Sr2UPuO6", "space_group": "P2_1/c", "property": "relaxed structure and formation energy", "method": {"name": "r²SCAN+U (U = 1 eV on uranium and 1 eV on Pu)", "program": "dft", "known_error": "On 18 oxides and halides of Np and Pu in our tests, each left out of the fit of its elements' energies, it missed measured formation enthalpies by 0.04 eV per atom on average, but, partly against estimated enthalpies, it put some halides 0.05 to 0.27 too low."}, "notes": ["A learned potential took the relaxation's first steps, and DFT finished it. No distortion of lower symmetry was looked for, except any that an order of spins or orbitals brings, so the crystal may be unstable against one.", "The values with spin–orbit coupling rest on a further run, with no atom moved and the spins started along c. All the others leave it out.", "The hull is built from a list of measured and predicted phases of these elements, in the same method. Most of those were relaxed by a learned potential and then loosely by DFT, which in a few left the potential's cell as it was.", "The energies of the metals with a U, and of O₂, F₂ and Cl₂, each have a shift that is fitted to measured formation enthalpies.", "The density takes Pu's mass number as 244.", "A label such as O1 counts that element's sites, in the structure's order.", "Our list of phases has no other structure of this formula, so none was compared.", "The moments on uranium and plutonium are the spins alone, without the orbital moment, which opposes the spin and is usually as large or larger. The real moments on uranium and plutonium, and their order, may be quite different, or they may vanish. With five 5f electrons plutonium's real moment is about 1 μB at most, and with six it is zero, so a larger spin here doesn't mean a larger real moment.", "Uranium and plutonium have no stable isotopes, so this crystal is radioactive.", "The formation energy isn't corrected for spin–orbit coupling.", "In our tests on UO₂, CeO₂ and CeF₃, the gap in r²SCAN+U was about 1 to 3 eV too narrow (against the measured gaps in Chen and Kaltsoyannis, J. Phys. Chem. C 126, 11426, 2022; Lukens et al., Chemical Science, 2023; and Itoh et al., Journal of Luminescence, 2009).", "With spin–orbit coupling a gap in r²SCAN+U is usually too narrow, so it needn't be nearer the real one than the gap without.", "r²SCAN+U can choose the wrong magnetic order, or give one to a crystal that really has none."], "caution": "Some of these results are doubtful; see the notes after them.", "values": {"formation_energy_eV_per_atom": -3.475, "energy_above_hull_meV_per_atom": 0, "band_gap_eV": 1.43, "gap_is_direct": false, "least_direct_gap_eV": 1.47, "density_g_per_cm3": 7.83, "volume_Å3_per_atom": 15.97, "magnetic_order": "ferromagnetic", "kind_of_order_is_decided_in_this_method": true, "net_moment_μB_per_formula_unit": 6.0, "band_gap_with_spin_orbit_eV": 1.04, "dimensions_of_bonding": 3, "is_polar": false, "nearest_neighbours_Å": {"U–O": 2.15, "Pu–O": 2.33, "Sr–O": 2.5}, "neighbours": {"Sr": "8 O at 2.50 to 3.20 Å [1 more O at 3.63 Å]", "U": "6 O (2 at 2.15, 2 at 2.17 and 2 at 2.18 Å) [UO₆ octahedron]", "Pu": "6 O (2 at 2.33, 2 at 2.35 and 2 at 2.38 Å) [PuO₆ octahedron, angles 85 to 95°]", "O1": "1 U at 2.17 Å, 1 Pu at 2.38 Å and 2 Sr at 2.50 and 2.60 Å", "O2": "1 U at 2.18 Å, 1 Pu at 2.35 Å and 3 Sr (1 at 2.52, 1 at 2.77 and 1 at 3.20 Å)", "O3": "1 U at 2.15 Å, 1 Pu at 2.33 Å and 3 Sr (1 at 2.53, 1 at 2.89 and 1 at 3.03 Å)"}, "shortest_distances_of_other_pairs_Å": {"Sr–Pu": 3.51, "Sr–U": 3.55}, "lowest_mixture_of_other_formulas": [{"formula": "Sr4U2O9", "space_group": "P2_1/c", "share_of_atoms": 0.5, "formation_energy_eV_per_atom": -3.45, "structure_is_from": "the Materials Project"}, {"formula": "UPu6O12", "space_group": "R-3", "share_of_atoms": 0.317, "formation_energy_eV_per_atom": -3.604, "structure_is_from": "Alexandria"}, {"formula": "Sr2UO4", "space_group": "Pbam", "share_of_atoms": 0.117, "formation_energy_eV_per_atom": -3.373, "structure_is_from": "Alexandria"}, {"formula": "SrO", "space_group": "Fm-3m", "share_of_atoms": 0.067, "formation_energy_eV_per_atom": -3.05, "structure_is_from": "the Materials Project"}], "energy_above_that_mixture_meV_per_atom": -12}, "structure": {"cell": {"a": 5.997, "b": 6.189, "c": 10.468, "beta": 124.68}, "sites": [["Sr", "4e", 0.268, 0.0475, 0.7537], ["U", "2a", 0, 0, 0], ["Pu", "2d", 0.5, 0, 0.5], ["O", "4e", 0.1266, 0.0513, 0.2372], ["O", "4e", 0.2589, 0.7152, 0.0668], ["O", "4e", 0.3417, 0.1912, 0.0517]], "relaxed_in": "r²SCAN+U (U = 1 eV on uranium and 1 eV on Pu)", "before_relaxation": {"source": "a calculated one from the Alexandria database", "space_group": "P2_1/c", "cell": {"a": 6.031, "b": 6.178, "c": 10.513, "beta": 125}, "sites": [["Sr", "4e", 0.2638, 0.0446, 0.7515], ["U", "2a", 0, 0, 0], ["Pu", "2d", 0.5, 0, 0.5], ["O", "4e", 0.1382, 0.0433, 0.2423], ["O", "4e", 0.2562, 0.7117, 0.0596], ["O", "4e", 0.3424, 0.1969, 0.0524]]}}, "notes_on_the_results": {"notes": ["Through its 8 O, Sr shares faces with 1 U and 1 Pu, edges with 4 Sr, 2 U and 2 Pu, and corners with 6 Sr, 1 U and 1 Pu. Through its 6 O, U shares faces with 2 Sr, edges with 4 Sr, and corners with 2 Sr and 6 Pu. Through its 6 O, Pu shares faces with 2 Sr, edges with 4 Sr, and corners with 2 Sr and 6 U.", "The formation energy is relative to fcc Sr (ferromagnetic in r²SCAN, unlike the real metal; the moments lower that metal by about 8 meV per Sr atom), uranium's fitted energy, Pu's fitted energy and O₂'s fitted energy.", "Occupations of the f shells' natural orbitals, out of 1 for each spin, with U = 1 eV on Pu and 1 eV on uranium: U, majority 1.00, 0.24 × 2, 0.22, 0.09, 0.08 × 2 and minority 0.18, 0.17, 0.16, 0.08, 0.07 × 2, 0.00; Pu, majority 1.00, 0.99 × 3, 0.97, 0.08 × 2 and minority 0.06, 0.05, 0.04, 0.02 × 3, 0.00. These 5f orbitals are found without spin–orbit coupling, which would mix them, so the real states are combinations of them.", "The electrons with a U may settle in several states, and this is the lowest that a search found in this cell.", "The band gap is indirect, from the zone-boundary point k = (0.5, 0, 0) to Γ. Both edges of the gap belong to the majority spin. The least direct gap within one spin lies at the zone-boundary point k = (0.5, 0, 0). Here k is in the reciprocal axes of the conventional cell."]}, "run_times": {"relaxation_and_ground_state": ["The learned potential PET-OMat, first guess at the structure, which DFT may not use (20 atoms): 7 s on 4 vCPUs (Intel Xeon).", "r²SCAN+U single point, 9 runs (20 atoms, spin-polarised): from 67 s (24 k-points, light settings) to 3.9 min (36 k-points) on 4 vCPUs (Intel Xeon), summing to 15 min.", "r²SCAN+U single point, 18 runs (spin-polarised): from 38 s (20 atoms, 24 k-points, light settings) to 7.8 min (40 atoms, 80 k-points) on 16 vCPUs (Intel Xeon), summing to 44 min.", "r²SCAN+U search for the lowest filling of the orbitals, 2 runs (20 atoms, 8 k-points, spin-polarised, light settings): 61 s to 8.2 min each on 4 vCPUs (Intel Xeon).", "r²SCAN+U relaxation (20 atoms, 36 k-points, spin-polarised, 9 steps): 3.6 min on 16 vCPUs (Intel Xeon).", "r²SCAN+U single point with band energies, 4 runs (20 atoms, spin-polarised): from 44 s (24 k-points, bands at 17 k-points) to 2.7 min (160 k-points, bands at 22 k-points) on 16 vCPUs (Intel Xeon), summing to 7.8 min.", "r²SCAN+U+SOC single point with band energies, 2 runs (20 atoms, 24 k-points): 5.1 min (bands at 17 k-points) and 18 min (with a search for the band edges over many further k-points) on 16 vCPUs (Intel Xeon).", "Together these used 23 vCPU-hours."]}}